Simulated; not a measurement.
{"formula": "CoSe", "space_group": "P4/nmm", "property": "magnetocrystalline anisotropy and orbital moments", "method": {"name": "r²SCAN with spin–orbit coupling, in the projected form, by second variation, summed by tetrahedra", "program": "dft", "known_error": "On 20 ferromagnetic metals in our tests, given their measured structures and orders, it had the measured easy direction for 16 and the anisotropy constant within a factor of two for 10, but another order can reverse its sign. r²SCAN has no unique form for spins that can tilt. On 60 random magnets with small cells, in the DFT code but with smearing, older PAW data and coarser k-meshes, the spin–orbit part in its multicollinear form, which we trust less, differed from the projected form's by a median of 21%, and had the other sign for 6. In the projected form, second variation came within 10% of self-consistent runs for 56 of the 58 of those that had both."}, "notes": ["In the calculated order, spins are opposed in half of the Co–Co pairs at 2.60 Å and in all at 3.67 Å. The real crystal's pattern can be another.", "The anisotropy is for 0 K, and includes the dipolar energy. We haven't tested the orbital moments against measurements.", "The remaining notes are on the crystal's structure and ground state.", "Without a U, r²SCAN+rVV10 can turn an insulating sulfide or selenide with moments into a metal, as r²SCAN did GaV₄S₈ in our tests, though most such metals had no gap in HSE06 either.", "r²SCAN+rVV10 can give a metal moments that are too large, or that the real one lacks, and can choose the wrong order.", "r²SCAN puts the magnetic metals Cr, Fe and Co too low in energy beside many of their compounds, so this crystal's energy above the hull may be too high."], "caution": "The crystal's structure or ground state is in some doubt; see the notes after the results.", "values": {"anisotropy_constant_MJ_per_m3": 0.94, "anisotropy_energy_meV_per_magnetic_atom": 0.21, "easy_axis": "[1 −1 0]", "hard_axis": "[110]", "direction_is_clear_of_the_k_point_error": true, "orbital_moments_μB": {"spins along [1 −1 0]": {"Co": 0.097}, "spins along c": {"Co": 0.083}}}, "structure": {"origin_choice": 2, "cell": {"a": 3.672, "c": 5.452}, "sites": [["Co", "2a", 0.75, 0.25, 0], ["Se", "2c", 0.25, 0.25, 0.2668]], "relaxed_in": "r²SCAN+rVV10", "starting_structure": "a calculated one from the Open Quantum Materials Database"}, "ground_state": {"method": "r²SCAN+rVV10", "program": "dft", "energy_above_hull_meV_per_atom": 106, "magnetic_order": "antiferromagnetic"}, "notes_on_the_results": {"notes": ["Spin–orbit coupling is added to the collinear state by second variation. In r²SCAN the spin moments within atomic spheres are Co ±1.62 μB.", "The easiest direction is [1 −1 0]. Spins along c cost 0.215 meV per magnetic atom more, and along [110], the hardest, 0.446. The barrier between the first two is K = 0.94 MJ/m³, to within about 0.03 from the k-points and how they are summed. The order has less symmetry than the crystal, and these directions are for one of its domains.", "In meV per magnetic atom, the energy along c less that along [1 −1 0] is made of +0.206 from spin–orbit coupling in second variation with smearing, −0.008 from removing the smearing and +0.016 from the dipolar fields between the atoms (without a sample's shape). Half the change in each element's spin–orbit energy is Co +0.259, Se −0.063. That splits what two elements cause together equally between them, and would add up to the first part if second order were exact.", "Orbital moments are means over a site's atoms, projected on orthogonalised (Löwdin) atomic orbitals, in second variation, and positive where parallel to the atom's spin.", "The dipolar part is summed over the spin density of the run without spin–orbit coupling. It leaves out each atom's field on itself, taking an atom to be all the points that lie nearest to it.", "In its projected form, r²SCAN sees the spin density only along the direction that is being tested, so a tilt of the spins away from that direction has no exchange field.", "The finest k-mesh has 1,960 points. The directions' energies are summed on it by tetrahedra, which have no smearing but converge more slowly with the k-mesh. The density, the spin and orbital moments and the elements' shares have a Gaussian smearing of 0.1 eV. The PAW data and the cutoff, of 561 eV, are the defaults of the DFT code.", "The remaining notes are on the crystal's structure and ground state.", "Another structure of this formula, one built by analogy with a form of MnSe, in space group F-43m, lies 73 meV per atom below the crystal.", "Another structure of this formula, one from the Materials Project in space group P6_3/mmc, lies 39 meV per atom below the crystal."]}, "run_times": {"this_property": ["r²SCAN single point (8 atoms, 245 k-points, spin-polarised): 31 s on 4 vCPUs (Intel Xeon).", "NumPy and SciPy, dipolar sum over the spin density: 6 s on 4 vCPUs (Intel Xeon).", "r²SCAN single point with force-theorem magnetic anisotropy, continued from the converged state (8 atoms, 245 k-points, 1,960-point k-mesh for the non-self-consistent bands, spin-polarised): 6.6 min on 4 vCPUs (Intel Xeon).", "Together these used 29 vCPU-minutes."]}}